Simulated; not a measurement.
{"formula": "YScRuRh", "space_group": "P4mm", "property": "plasma frequency and Fermi velocity", "method": {"name": "r²SCAN", "program": "The DFT code and BoltzTraP2 26.3.1", "known_error": "In our tests on 28 metals, its plasma frequencies missed the measured ones by 13% in the median and were mostly too high, most of all in the magnets Fe and FeSn, at 1.7 and 2.6 times the measured."}, "notes": ["BoltzTraP2 interpolated the bands from 256 irreducible k-points. The sums over the Fermi surface are at 300 K, without spin–orbit coupling. The plasma frequency is Drude's, unscreened. All electrons are taken to have one mean free path λ, which isn't calculated. Correlations that make electrons heavier are left out."], "values": {"plasma_frequency_eV": 5.51, "rms_fermi_velocity_1e5_m_per_s": 6.67, "resistivity_times_mean_free_path_1e-16_ohm_m2": 11.6, "lowest_plasma_frequency_eV": 5.41, "highest_plasma_frequency_eV": 5.71, "resistivity_times_mean_free_path_along_best_axis_1e-16_ohm_m2": 11.1, "resistivity_times_mean_free_path_along_worst_axis_1e-16_ohm_m2": 11.8}, "structure": {"cell": {"a": 3.302, "c": 6.607}, "sites": [["Y", "1a", 0, 0, 0], ["Sc", "1a", 0, 0, 0.4915], ["Ru", "1b", 0.5, 0.5, 0.2635], ["Rh", "1b", 0.5, 0.5, 0.7309]], "relaxed_in": "r²SCAN", "starting_structure": "a calculated one from the Alexandria database"}, "ground_state": {"method": "r²SCAN", "program": "dft", "energy_above_hull_meV_per_atom": 29, "magnetic_order": "none"}, "notes_on_the_results": {"notes": ["The plasma frequency is 5.41 eV in the ab plane and 5.71 along c, with a root mean square of 5.51. On their own k-mesh, these sums have 0.47 states per eV and atom at the Fermi level.", "The resistivity times λ is 11.8 × 10⁻¹⁶ Ω m² in the ab plane and 11.1 along c, with a harmonic mean of 11.6."]}, "run_times": {"this_property": ["r²SCAN single point with band energies, 3 runs (4 atoms, 576 k-points): from 13 s (bands at 108 k-points) to 23 s (bands at 320 k-points) on 4 vCPUs (AMD EPYC), summing to 55 s.", "BoltzTraP2, band interpolation and Boltzmann transport, 2 runs (4 atoms, 5 bands): 12 s (256 irreducible k-points) and 13 s (108 irreducible k-points) on 4 vCPUs (AMD EPYC).", "Together these used 5.3 vCPU-minutes."]}}